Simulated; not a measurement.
{"material": "Pm-3m TmAu(100) on Im-3m Mo(100)", "family": "joints between two conductors", "design": {"substrate": "Mo", "film": "TmAu", "fit": 1}, "method": "One abrupt interface between two stoichiometric slabs in vacuum, at 0 K, with the film strained to the substrate. Each crystal was relaxed beforehand in r²SCAN+rVV10 in VASP. The learned potential PET-MAD ranked its faces and endings, and with D3 chose the arrangement, and but for a ferromagnet set the film's thinning and inner displacements and each slab's far face, which DFT holds as they are. r²SCAN+rVV10 in our DFT code (PAW, 480 eV, dipole correction) relaxed up to 6 Å on each side of the interface, and the same atoms of each slab alone, for up to three pairs of endings. The values are those of the pair with the highest work of separation less what its two cuts cost in the potential.", "check_against_measurements": {"summary": "The works were compared with published values for 30 pairs. The 6 pairs of solid elements, whose values rest on estimated surface energies, were 0.27 J/m² off (root mean square), but the 24 of a metal on a carbide, nitride or boride, mostly measured as liquid drops and then raised by 28% (the median by which the solid metals' calculated surface energies exceed their liquids' measured surface tensions), were 1.3 J/m² too high on average, and their differences hardly beat predicting none (1.15 against 1.26 J/m²). The work functions of 41 faces, nearly all of elements, were 0.31 eV off, and 0.11 eV too low on average. Works between other compounds, and the distance, are unchecked. About a fifth of the library was added after this comparison: most of its magnets, ordered alloys and semimetals, every crystal of over 24 atoms, and those with Pr, Nd or a noble gas.", "properties": {"work of separation": {"bar": "missed, with an error in a change of 1.18 J/m², against a bar of 0.45 and 1.44 for predicting no change", "least_change_taken_as_resolved": "1.45 J/m²"}, "contact potential": {"bar": "missed, with an error in a change of 0.41 eV, against a bar of 0.30 and 0.82 for predicting no change", "least_change_taken_as_resolved": "0.45 eV"}}}, "known_limit": "Where our DFT code holds a lanthanide's 4f shell in the core, it uses pslibrary's PAW files with an added f projector. That projector was set by agreement with VASP, so a repeat in VASP isn't wholly independent. Where a line on other endings gives only their values, their warnings weren't printed. Such an ending may have a field, charge in its bands, next to no gap or rearranged atoms, as about half of those in a test of junctions did.", "warnings": ["The 4f electrons of Tm are held in the core, as for a trivalent atom.", "Nothing tests whether the two crystals would react, or whether this interface could be grown. Other faces, endings or oxygen contents can give very different values."], "substrate": {"formula": "Mo", "space_group": "Im-3m", "lattice_lengths_A": [3.149, 3.149, 3.149], "face": "(100)", "cells_in_the_ending": 1, "outer_planes_before_relaxing": "Mo, Mo at 1.6 Å", "bare_work_function_eV": 3.89}, "film": {"formula": "TmAu", "space_group": "Pm-3m", "lattice_lengths_A": [3.51, 3.51, 3.51], "face": "(100)", "cells_in_the_ending": 1, "outer_planes_before_relaxing": "Tm, Au at 1.8 Å", "bare_work_function_eV": 3.61}, "fit": "4 cells of TmAu(100) on 5 of Mo(100), with [001] along [02-1], in 49.6 Å² and 72 atoms; the film is strained by +0.3% and +0.3% in the plane and −0.3% along its normal", "values": {"work_of_separation_J_per_m2": 3.45, "shortest_distance_across_A": 2.85, "contact_potential_eV": -0.28}, "standard_errors": {}, "definitions": {"work_of_separation_J_per_m2": "The energy to part the interface into two relaxed slabs, with the film still strained.", "shortest_distance_across_A": "The shortest distance between an atom of the substrate and one of the film.", "contact_potential_eV": "The film's work function less the substrate's, on the bare faces that join."}, "search": ["the learned potential PET-MAD, with D3's dispersion, relaxed 32 placings of 2 pairs of endings, and has a work of separation of 3.60 J/m² for this one", "TmAu ends, before relaxing and in one cell of its face, in Tm, Au at 1.8 Å", "the potential has no spin, and was given Y in place of Tm"], "other_endings": ["in the same DFT with TmAu ending in Au, Tm at 1.8 Å, which ranks 0.19 J/m² behind: contact potential +0.64 eV and work of separation 3.27 J/m²"], "bonding": "shortest distance across 2.85 Å (Tm–Mo, the film's atom first); contacts within 1.17 times their covalent radii and 0.7 Å of both atoms' shortest: Tm–Mo 40.3 per nm² at 2.85–3.49 Å", "structure": {"cell_A": [[3.149, 6.298, 0.0], [-6.298, 3.149, 0.0], [0.0, 0.0, 40.32]], "symbols": "Mo Mo Mo Mo Mo Mo Mo Mo Mo Mo Mo Mo Mo Mo Mo Mo Mo Mo Mo Mo Mo Mo Mo Mo Mo Mo Mo Mo Mo Mo Mo Mo Mo Mo Mo Mo Mo Mo Mo Mo Au Tm Au Tm Au Tm Au Tm Au Tm Au Tm Au Tm Au Tm Au Tm Au Tm Au Tm Au Tm Au Tm Au Tm Au Tm Au Tm", "substrate_atoms": 40, "positions_from_the_learned_potential_A": [[-1.56, 4.73, 7.4], [-3.15, 3.15, 8.75], [-1.57, 4.72, 10.41], [-3.15, 3.15, 11.95], [-1.57, 4.73, 13.56], [-3.15, 3.15, 15.06], [-1.59, 4.75, 16.75], [-3.11, 3.16, 18.09], [-1.56, 7.88, 7.4], [-3.15, 6.3, 8.75], [-1.57, 7.87, 10.41], [-3.15, 6.3, 11.95], [-1.57, 7.87, 13.56], [-3.15, 6.31, 15.06], [-1.56, 7.88, 16.75], [-3.15, 6.34, 18.09], [-4.71, 4.73, 7.4], [-6.29, 3.15, 8.75], [-4.72, 4.72, 10.41], [0.0, 0.0, 11.95], [-4.72, 4.73, 13.55], [3.15, 6.3, 15.06], [-4.73, 4.72, 16.71], [-3.14, 9.42, 18.09], [1.58, 4.73, 7.4], [0.0, 3.15, 8.75], [1.58, 4.72, 10.41], [0.0, 3.15, 11.95], [1.57, 4.72, 13.56], [-0.01, 3.15, 15.06], [1.55, 4.71, 16.75], [-0.03, 3.16, 18.09], [-1.56, 1.58, 7.4], [0.0, 6.3, 8.75], [-1.57, 1.58, 10.41], [0.0, 6.3, 11.95], [-1.58, 1.58, 13.56], [-0.0, 6.3, 15.11], [-1.57, 1.55, 16.75], [0.0, 6.31, 18.3], [-1.57, 3.14, 32.92], [-3.93, 2.35, 31.32], [-1.56, 3.14, 29.47], [-3.92, 2.35, 27.68], [-1.56, 3.14, 25.93], [-3.92, 2.34, 24.07], [-1.57, 3.15, 22.61], [-1.44, 8.35, 20.3], [0.0, 6.29, 32.92], [-2.35, 5.5, 31.32], [0.01, 6.29, 29.47], [-2.35, 5.5, 27.68], [0.01, 6.29, 25.93], [-2.35, 5.51, 24.08], [0.0, 6.31, 22.01], [-2.03, 4.87, 20.3], [-4.72, 4.71, 32.92], [-0.78, 0.78, 31.32], [-4.71, 4.72, 29.47], [-0.78, 0.78, 27.68], [-4.71, 4.71, 25.93], [-0.77, 0.77, 24.06], [-4.72, 4.73, 22.21], [-1.11, 1.45, 20.29], [-3.14, 7.86, 32.92], [0.79, 3.92, 31.32], [-3.14, 7.87, 29.47], [0.8, 3.93, 27.68], [-3.14, 7.86, 25.93], [0.79, 3.94, 24.07], [-3.13, 7.85, 22.61], [1.44, 4.27, 20.3]], "relaxed_positions_A": [[-1.56, 4.73, 7.4], [-3.15, 3.15, 8.75], [-1.57, 4.72, 10.41], [-3.15, 3.15, 11.95], [-1.58, 4.73, 13.57], [-3.15, 3.15, 15.06], [-1.57, 4.74, 16.74], [-3.12, 3.19, 18.09], [-1.56, 7.88, 7.4], [-3.15, 6.3, 8.75], [-1.57, 7.87, 10.41], [-3.15, 6.3, 11.95], [-1.57, 7.88, 13.57], [-3.15, 6.3, 15.06], [-1.56, 7.87, 16.74], [-3.18, 6.33, 18.09], [-4.71, 4.73, 7.4], [-6.29, 3.15, 8.75], [-4.72, 4.72, 10.41], [0.0, 0.0, 11.95], [-4.72, 4.72, 13.55], [3.15, 6.3, 15.06], [-4.72, 4.72, 16.66], [-3.11, 9.42, 18.09], [1.58, 4.73, 7.4], [0.0, 3.15, 8.75], [1.58, 4.72, 10.41], [0.0, 3.15, 11.95], [1.57, 4.72, 13.57], [-0.0, 3.15, 15.06], [1.56, 4.72, 16.74], [-0.02, 3.12, 18.09], [-1.56, 1.58, 7.4], [0.0, 6.3, 8.75], [-1.57, 1.58, 10.41], [0.0, 6.3, 11.95], [-1.57, 1.57, 13.57], [0.0, 6.3, 15.08], [-1.57, 1.56, 16.74], [-0.0, 6.3, 18.22], [-1.57, 3.13, 32.55], [-3.93, 2.34, 30.95], [-1.57, 3.13, 29.1], [-3.93, 2.34, 27.31], [-1.57, 3.13, 25.56], [-3.92, 2.35, 23.83], [-1.57, 3.14, 22.48], [-1.46, 8.27, 20.2], [0.0, 6.28, 32.55], [-2.36, 5.49, 30.95], [0.01, 6.28, 29.1], [-2.35, 5.49, 27.31], [0.01, 6.28, 25.56], [-2.36, 5.5, 23.84], [-0.0, 6.31, 21.9], [-1.96, 4.85, 20.21], [-4.72, 4.71, 32.55], [-0.78, 0.77, 30.95], [-4.72, 4.71, 29.1], [-0.78, 0.77, 27.31], [-4.71, 4.71, 25.56], [-0.77, 0.76, 23.82], [-4.71, 4.73, 21.96], [-1.18, 1.46, 20.19], [-3.15, 7.85, 32.55], [0.79, 3.92, 30.95], [-3.14, 7.86, 29.1], [0.8, 3.92, 27.31], [-3.14, 7.86, 25.56], [0.79, 3.92, 23.83], [-3.14, 7.84, 22.48], [1.46, 4.34, 20.2]], "largest_force_eV_per_A": 0.043}, "run_times": ["structure search with the learned potential PET-MAD and D3 (72 atoms): 120 s on 16 vCPUs (AMD EPYC).", "r²SCAN+rVV10 relaxation of a slab in our DFT code, 3 runs (40 to 72 atoms): 23 to 125 s each on 16 vCPUs (AMD EPYC).", "r²SCAN+rVV10 single point of a slab in our DFT code, 5 runs (32 to 72 atoms): 23 to 300 s each on 16 vCPUs (AMD EPYC).", "r²SCAN+rVV10 relaxation of a slab in our DFT code, 2 runs (32 atoms): 44 to 93 s each on 16 vCPUs (AMD EPYC)."]}